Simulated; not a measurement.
{"formula": "VPdAu2", "space_group": "P2_1/m", "property": "magnetic ground state among collinear orders", "method": {"name": "r²SCAN", "program": "dft", "known_error": "On metals of V to Ni other than oxides and halides in our tests, it told rightly whether a magnet has a net moment or is an antiferromagnet in 82 of 96, made strong magnets' net moments 14% too large on average, and gave moments to 13 of 22 that have no magnetic order. Its competing phases and elements may have used any of our builds. Put on one zero, their energies agreed within 0.13 meV per atom in nine of ten, but about one magnetic run in fifty ended in another state."}, "notes": ["The moments are spins alone, and a site's is that within a sphere whose radius is about 0.4 of its atom's shortest bond.", "The values with spin–orbit coupling rest on a further run, with no atom moved and the spins started along c. All the others leave it out.", "Plain r²SCAN's moments in the antiferromagnetic metals that we tested were about right where the measured ones are large, but 1 to 2 μB too high where those are about 2 μB or less. Plain r²SCAN also gives moments, small or large, to many metals that have no magnetic order."], "caution": "Some of these results are doubtful; see the notes after them.", "values": {"magnetic_order": "antiferromagnetic", "kind_of_order_is_decided_in_this_method": true, "net_moment_μB_per_formula_unit": 0.0, "site_moments_μB": {"V": [2.11, -2.11]}, "with_spin_orbit": {"sizes_of_spin_moments_μB": {"V": 2.09}}, "without_it_on_the_same_k_points": {"sizes_of_spin_moments_μB": {"V": 2.11}}, "list_of_orders": [{"order": "the ground state's order (spins opposed in half of the V–V pairs at 2.90 Å, half at 4.98 Å, none at 5.69 Å, half at 6.31 Å and none at 6.34 Å)", "energy_meV_per_magnetic_atom": -104}, {"order": "spins opposed in half of the V–V pairs at 2.90 Å, half at 4.98 Å, none at 5.69 Å, half at 6.31 Å and all at 6.34 Å", "energy_meV_per_magnetic_atom": -96}, {"order": "spins opposed in half of the V–V pairs at 2.90 Å, half at 4.98 Å, all at 5.69 Å, half at 6.31 Å and none at 6.34 Å", "energy_meV_per_magnetic_atom": -70}, {"order": "spins opposed in half of the V–V pairs at 2.90 Å, half at 4.98 Å, all at 5.69 Å, half at 6.31 Å and all at 6.34 Å", "energy_meV_per_magnetic_atom": -66}, {"order": "spins opposed in all of the V–V pairs at 2.90 Å, all at 4.98 Å, none at 5.69 Å, all at 6.31 Å and none at 6.34 Å", "energy_meV_per_magnetic_atom": -44}, {"order": "parallel spins", "energy_meV_per_magnetic_atom": 0}]}, "structure": {"cell": {"a": 5.733, "b": 3.922, "c": 6.361, "beta": 115.46}, "sites": [["V", "2e", 0.195, 0.25, 0.1183], ["Pd", "2e", 0.69, 0.25, 0.1119], ["Au", "2e", 0.4362, 0.25, 0.6271], ["Au", "2e", 0.9433, 0.25, 0.6444]], "relaxed_in": "r²SCAN", "starting_structure": "a calculated one from the Alexandria database"}, "ground_state": {"method": "r²SCAN", "program": "dft", "energy_above_hull_meV_per_atom": 48}, "notes_on_the_results": {"notes": ["By their coarse meshes of k-points, the list's energies can be several meV off.", "Spins are opposed in half of the V–V pairs at 2.87 Å and in all at 3.92 Å. The spins form alternating (012) layers, 2.3 Å apart.", "This is the lowest state found from 13 collinear starts. The list's distances and energies, per V, are from rougher runs with fewer k-points, on the structure relaxed from parallel spins. With the two compared states relaxed and with the full k-points, this state lies 109 meV per V below parallel spins. The list leaves out further states, from −42 up.", "In its magnetic order, a distortion strains the crystal by up to 0.4%, which is averaged out in the structure that is given."]}}